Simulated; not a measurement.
{"formula": "AgIn2Se4", "space_group": "P-42m", "property": "Bader charges", "method": {"name": "r²SCAN+rVV10, with Bader's analysis of the density", "program": "our DFT code", "known_error": "In our tests on over 100 crystals, our DFT code's and VASP's mean charges of an element differed by 0.01 e in the median, and by about 0.3 e at most, in perchlorates, where our DFT code's match a calculation with all the electrons."}, "notes": ["A Bader charge is not an oxidation state: in a salt it's usually smaller, and in an alloy it also counts how the atoms share the space.", "Our own script averages the atoms' charges, and gives any maximum of the density on a bond between two like atoms of a non-metal or metalloid to those atoms.", "Electrons between the atoms, as in an electride, count as an atom's unless the density has a maximum there."], "values": {"mean_charges_e": {"Ag": 0.34, "In": 1.11, "Se": -0.64}, "mean_basin_volumes_Å3": {"Ag": 23.1, "In": 20.6, "Se": 32.8}}, "structure": {"cell": {"a": 5.59, "c": 6.255}, "sites": [["Ag", "1a", 0, 0, 0], ["In", "2f", 0.5, 0, 0.5], ["Se", "4n", 0.2735, 0.2735, 0.2341]], "relaxed_in": "r²SCAN+rVV10", "starting_structure": "a calculated one from the Alexandria database"}, "ground_state": {"method": "r²SCAN+rVV10", "program": "our DFT code", "energy_above_hull_meV_per_atom": 88, "magnetic_order": "none"}, "run_times": {"this_property": ["Our DFT code, r²SCAN+rVV10 single point with Bader charges (7 atoms, 490 k-points): 53 s on 4 vCPUs (Intel Xeon)."]}}